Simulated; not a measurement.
{"formula": "YNbO2(SeO3)2", "space_group": "Cmce", "property": "infrared spectrum", "method": {"name": "r²SCAN, from the harmonic vibrations at Γ and the Born charges", "program": "dft", "known_error": "In our tests of r²SCAN on 200 measured infrared and Raman lines of 41 crystals, half of the frequencies were within 1.6% and nine in ten within 7%, soft ones worst, but no intensity was compared with a measurement."}, "notes": ["By symmetry, the optical modes are 19Ag + 17B1g + 15B2g + 21B3g, seen in Raman spectra alone; 21B1u + 19B2u + 15B3u, seen in infrared spectra alone; and 14Au, seen in neither.", "Only a few kinds of bond are examined in naming a mode's motion, so it may also stretch others.", "The lines are at their harmonic, transverse frequencies, and a negative one is imaginary. Stability away from Γ wasn't calculated. Intensities are areas, averaged over directions and for a mole of the formula as it's written. A relative one has the largest as 100, and is null where symmetry forbids the line. Brackets give the direction of the field that is absorbed. Only the main shares of the kinetic energy are given.", "The remaining notes are on the crystal's structure and ground state.", "The gap in r²SCAN is typically 20 to 30% too narrow, by our tests."], "caution": "Some of these results are doubtful; see the notes after them.", "structure": {"cell": {"a": 7.582, "b": 7.964, "c": 21.573}, "sites": [["Y", "8d", 0.246, 0, 0], ["Nb", "8e", 0.25, -0.0016, 0.25], ["Se", "8f", 0, 0.147, 0.1326], ["Se", "8f", 0, 0.1851, 0.4026], ["O", "8e", 0.25, 0.2729, 0.25], ["O", "8f", 0, 0.0138, 0.5655], ["O", "8f", 0, 0.0241, 0.2713], ["O", "8f", 0, 0.0753, 0.0581], ["O", "16g", 0.1759, 0.0295, 0.1581], ["O", "16g", 0.1753, 0.2469, 0.9459]], "relaxed_in": "r²SCAN", "starting_structure": "a calculated one from the Materials Cloud three-dimensional crystals database, as copied in the data set Massive Atomic Diversity"}, "values": {"infrared_active_lines": 55, "strongest_line_cm-1": null, "as_calculated_for_the_unstable_structure": {"strongest_line_cm-1": null, "its_intensity_km_per_mol": null, "total_intensity_km_per_mol": 13710, "highest_polar_longitudinal_frequency_cm-1": 858, "lines": [{"frequency_cm-1": -125, "symmetry": "B3u (∥ a)", "relative_intensity": 100, "raman_active": false, "kinetic_energy": "Nb 59%, O 39%", "motion": "stretches Nb–O"}, {"frequency_cm-1": -125, "symmetry": "B1g", "relative_intensity": null, "raman_active": true, "kinetic_energy": "Nb 60%, O 38%", "motion": "stretches Nb–O"}, {"frequency_cm-1": 34, "symmetry": "B1u (∥ c)", "relative_intensity": 0, "raman_active": false, "kinetic_energy": "Se 35%, O 33%, Y 31%"}, {"frequency_cm-1": 44, "symmetry": "Ag", "relative_intensity": null, "raman_active": true, "kinetic_energy": "Nb 49%, O 29%, Se 22%"}, {"frequency_cm-1": 49, "symmetry": "Au", "relative_intensity": null, "raman_active": false, "kinetic_energy": "Se 39%, Y 36%, O 25%"}, {"frequency_cm-1": 50, "symmetry": "B1g", "relative_intensity": null, "raman_active": true, "kinetic_energy": "O 46%, Nb 38%, Se 16%"}, {"frequency_cm-1": 51, "symmetry": "B3g", "relative_intensity": null, "raman_active": true, "kinetic_energy": "O 93%"}, {"frequency_cm-1": 52, "symmetry": "B2u (∥ b)", "relative_intensity": 0, "raman_active": false, "kinetic_energy": "Se 35%, O 26%, Y 25%"}, {"frequency_cm-1": 53, "symmetry": "B1u (∥ c)", "relative_intensity": 0, "raman_active": false, "kinetic_energy": "O 89%"}, {"frequency_cm-1": 63, "symmetry": "B3u (∥ a)", "relative_intensity": 6, "raman_active": false, "kinetic_energy": "O 62%, Nb 20%"}, {"frequency_cm-1": 66, "symmetry": "B3g", "relative_intensity": null, "raman_active": true, "kinetic_energy": "Nb 42%, O 38%, Se 19%"}, {"frequency_cm-1": 73, "symmetry": "B1g", "relative_intensity": null, "raman_active": true, "kinetic_energy": "O 55%, Se 34%"}, {"frequency_cm-1": 75, "symmetry": "B2u (∥ b)", "relative_intensity": 0, "raman_active": false, "kinetic_energy": "Se 30%, Y 29%, O 23%"}, {"frequency_cm-1": 86, "symmetry": "B3u (∥ a)", "relative_intensity": 0, "raman_active": false, "kinetic_energy": "O 43%, Se 38%"}, {"frequency_cm-1": 89, "symmetry": "B1u (∥ c)", "relative_intensity": 1, "raman_active": false, "kinetic_energy": "O 32%, Se 25%, Y 21%"}, {"frequency_cm-1": 115, "symmetry": "B3g", "relative_intensity": null, "raman_active": true, "kinetic_energy": "Se 68%, O 27%"}, {"frequency_cm-1": 117, "symmetry": "B2g", "relative_intensity": null, "raman_active": true, "kinetic_energy": "Y 43%, Se 36%, O 21%"}, {"frequency_cm-1": 118, "symmetry": "Ag", "relative_intensity": null, "raman_active": true, "kinetic_energy": "Se 67%, O 24%"}, {"frequency_cm-1": 121, "symmetry": "B1g", "relative_intensity": null, "raman_active": true, "kinetic_energy": "Se 42%, Y 34%, O 24%"}, {"frequency_cm-1": 129, "symmetry": "B2g", "relative_intensity": null, "raman_active": true, "kinetic_energy": "Se 71%, O 22%"}, {"frequency_cm-1": 134, "symmetry": "Au", "relative_intensity": null, "raman_active": false, "kinetic_energy": "Se 58%, O 38%"}, {"frequency_cm-1": 139, "symmetry": "B3g", "relative_intensity": null, "raman_active": true, "kinetic_energy": "Se 63%, O 29%"}, {"frequency_cm-1": 140, "symmetry": "B1u (∥ c)", "relative_intensity": 3, "raman_active": false, "kinetic_energy": "Se 56%, O 36%"}, {"frequency_cm-1": 142, "symmetry": "B1g", "relative_intensity": null, "raman_active": true, "kinetic_energy": "Y 65%, Se 17%, O 17%"}, {"frequency_cm-1": 146, "symmetry": "Ag", "relative_intensity": null, "raman_active": true, "kinetic_energy": "Se 53%, O 29%"}, {"frequency_cm-1": 148, "symmetry": "B2g", "relative_intensity": null, "raman_active": true, "kinetic_energy": "Y 63%, Se 23%"}, {"frequency_cm-1": 154, "symmetry": "B1g", "relative_intensity": null, "raman_active": true, "kinetic_energy": "O 40%, Nb 37%, Y 19%"}, {"frequency_cm-1": 154, "symmetry": "B2u (∥ b)", "relative_intensity": 0, "raman_active": false, "kinetic_energy": "Se 57%, O 32%"}, {"frequency_cm-1": 156, "symmetry": "B3u (∥ a)", "relative_intensity": 14, "raman_active": false, "kinetic_energy": "Nb 52%, O 40%"}, {"frequency_cm-1": 159, "symmetry": "B1u (∥ c)", "relative_intensity": 0, "raman_active": false, "kinetic_energy": "Se 38%, Y 38%, O 24%"}, {"frequency_cm-1": 160, "symmetry": "B2u (∥ b)", "relative_intensity": 2, "raman_active": false, "kinetic_energy": "Se 38%, Y 37%, O 22%"}, {"frequency_cm-1": 161, "symmetry": "B2g", "relative_intensity": null, "raman_active": true, "kinetic_energy": "O 59%, Y 40%"}, {"frequency_cm-1": 171, "symmetry": "Au", "relative_intensity": null, "raman_active": false, "kinetic_energy": "O 75%, Se 24%"}, {"frequency_cm-1": 172, "symmetry": "B1u (∥ c)", "relative_intensity": 2, "raman_active": false, "kinetic_energy": "O 48%, Se 44%"}, {"frequency_cm-1": 173, "symmetry": "B1g", "relative_intensity": null, "raman_active": true, "kinetic_energy": "Y 46%, O 34%, Nb 20%"}, {"frequency_cm-1": 175, "symmetry": "B3g", "relative_intensity": null, "raman_active": true, "kinetic_energy": "O 43%, Se 35%"}, {"frequency_cm-1": 179, "symmetry": "Ag", "relative_intensity": null, "raman_active": true, "kinetic_energy": "Se 62%, O 20%, Y 16%"}, {"frequency_cm-1": 181, "symmetry": "B2u (∥ b)", "relative_intensity": 0, "raman_active": false, "kinetic_energy": "Se 66%, O 32%"}, {"frequency_cm-1": 183, "symmetry": "B3g", "relative_intensity": null, "raman_active": true, "kinetic_energy": "O 68%, Se 23%"}, {"frequency_cm-1": 188, "symmetry": "B1u (∥ c)", "relative_intensity": 0, "raman_active": false, "kinetic_energy": "O 76%, Se 19%"}, {"frequency_cm-1": 190, "symmetry": "B3u (∥ a)", "relative_intensity": 0, "raman_active": false, "kinetic_energy": "O 54%, Nb 31%, Se 16%"}, {"frequency_cm-1": 192, "symmetry": "B1g", "relative_intensity": null, "raman_active": true, "kinetic_energy": "O 60%, Nb 23%"}, {"frequency_cm-1": 195, "symmetry": "B2g", "relative_intensity": null, "raman_active": true, "kinetic_energy": "O 72%, Y 23%"}, {"frequency_cm-1": 196, "symmetry": "B3u (∥ a)", "relative_intensity": 4, "raman_active": false, "kinetic_energy": "Y 56%, O 22%, Se 21%"}, {"frequency_cm-1": 196, "symmetry": "Au", "relative_intensity": null, "raman_active": false, "kinetic_energy": "Y 57%, O 22%, Se 21%"}, {"frequency_cm-1": 197, "symmetry": "Ag", "relative_intensity": null, "raman_active": true, "kinetic_energy": "Se 58%, O 40%"}, {"frequency_cm-1": 198, "symmetry": "B3g", "relative_intensity": null, "raman_active": true, "kinetic_energy": "Se 54%, O 43%"}, {"frequency_cm-1": 200, "symmetry": "B3u (∥ a)", "relative_intensity": 0, "raman_active": false, "kinetic_energy": "O 86%"}, {"frequency_cm-1": 217, "symmetry": "Au", "relative_intensity": null, "raman_active": false, "kinetic_energy": "O 89%"}, {"frequency_cm-1": 233, "symmetry": "B2u (∥ b)", "relative_intensity": 6, "raman_active": false, "kinetic_energy": "O 79%, Y 20%"}, {"frequency_cm-1": 234, "symmetry": "B1u (∥ c)", "relative_intensity": 0, "raman_active": false, "kinetic_energy": "O 75%, Y 22%"}, {"frequency_cm-1": 238, "symmetry": "B2u (∥ b)", "relative_intensity": 0, "raman_active": false, "kinetic_energy": "O 85%"}, {"frequency_cm-1": 241, "symmetry": "Ag", "relative_intensity": null, "raman_active": true, "kinetic_energy": "O 66%, Se 25%"}, {"frequency_cm-1": 243, "symmetry": "B3g", "relative_intensity": null, "raman_active": true, "kinetic_energy": "Y 50%, O 31%, Se 17%"}, {"frequency_cm-1": 245, "symmetry": "Ag", "relative_intensity": null, "raman_active": true, "kinetic_energy": "Y 52%, O 37%"}, {"frequency_cm-1": 246, "symmetry": "B1g", "relative_intensity": null, "raman_active": true, "kinetic_energy": "O 69%, Y 19%"}, {"frequency_cm-1": 246, "symmetry": "B1u (∥ c)", "relative_intensity": 1, "raman_active": false, "kinetic_energy": "O 83%"}, {"frequency_cm-1": 250, "symmetry": "B2g", "relative_intensity": null, "raman_active": true, "kinetic_energy": "O 72%"}, {"frequency_cm-1": 251, "symmetry": "B3g", "relative_intensity": null, "raman_active": true, "kinetic_energy": "O 71%"}, {"frequency_cm-1": 262, "symmetry": "B1u (∥ c)", "relative_intensity": 21, "raman_active": false, "kinetic_energy": "Y 35%, O 26%, Se 21%"}, {"frequency_cm-1": 266, "symmetry": "B1g", "relative_intensity": null, "raman_active": true, "kinetic_energy": "O 89%"}, {"frequency_cm-1": 268, "symmetry": "B2g", "relative_intensity": null, "raman_active": true, "kinetic_energy": "O 83%"}, {"frequency_cm-1": 271, "symmetry": "Au", "relative_intensity": null, "raman_active": false, "kinetic_energy": "O 57%, Nb 42%"}, {"frequency_cm-1": 273, "symmetry": "B2u (∥ b)", "relative_intensity": 8, "raman_active": false, "kinetic_energy": "O 83%"}, {"frequency_cm-1": 273, "symmetry": "Ag", "relative_intensity": null, "raman_active": true, "kinetic_energy": "O 83%"}, {"frequency_cm-1": 274, "symmetry": "B3u (∥ a)", "relative_intensity": 0, "raman_active": false, "kinetic_energy": "O 99%"}, {"frequency_cm-1": 274, "symmetry": "B2g", "relative_intensity": null, "raman_active": true, "kinetic_energy": "Nb 72%, O 27%"}, {"frequency_cm-1": 277, "symmetry": "Au", "relative_intensity": null, "raman_active": false, "kinetic_energy": "O 65%, Nb 34%"}, {"frequency_cm-1": 292, "symmetry": "B3g", "relative_intensity": null, "raman_active": true, "kinetic_energy": "O 85%"}, {"frequency_cm-1": 294, "symmetry": "Ag", "relative_intensity": null, "raman_active": true, "kinetic_energy": "O 84%"}, {"frequency_cm-1": 296, "symmetry": "B3u (∥ a)", "relative_intensity": 1, "raman_active": false, "kinetic_energy": "O 94%"}, {"frequency_cm-1": 297, "symmetry": "B2u (∥ b)", "relative_intensity": 0, "raman_active": false, "kinetic_energy": "Y 56%, Se 32%"}, {"frequency_cm-1": 298, "symmetry": "B1g", "relative_intensity": null, "raman_active": true, "kinetic_energy": "O 92%"}, {"frequency_cm-1": 317, "symmetry": "B1u (∥ c)", "relative_intensity": 7, "raman_active": false, "kinetic_energy": "Nb 41%, O 38%"}, {"frequency_cm-1": 325, "symmetry": "Ag", "relative_intensity": null, "raman_active": true, "kinetic_energy": "O 88%"}, {"frequency_cm-1": 325, "symmetry": "B2u (∥ b)", "relative_intensity": 2, "raman_active": false, "kinetic_energy": "O 87%"}, {"frequency_cm-1": 345, "symmetry": "B3g", "relative_intensity": null, "raman_active": true, "kinetic_energy": "Nb 53%, O 39%"}, {"frequency_cm-1": 366, "symmetry": "B1g", "relative_intensity": null, "raman_active": true, "kinetic_energy": "O 89%"}, {"frequency_cm-1": 371, "symmetry": "B3u (∥ a)", "relative_intensity": 6, "raman_active": false, "kinetic_energy": "O 88%"}, {"frequency_cm-1": 371, "symmetry": "B3g", "relative_intensity": null, "raman_active": true, "kinetic_energy": "O 82%"}, {"frequency_cm-1": 372, "symmetry": "B1u (∥ c)", "relative_intensity": 0, "raman_active": false, "kinetic_energy": "O 84%"}, {"frequency_cm-1": 373, "symmetry": "B2g", "relative_intensity": null, "raman_active": true, "kinetic_energy": "O 93%"}, {"frequency_cm-1": 378, "symmetry": "Au", "relative_intensity": null, "raman_active": false, "kinetic_energy": "O 92%"}, {"frequency_cm-1": 391, "symmetry": "Ag", "relative_intensity": null, "raman_active": true, "kinetic_energy": "O 88%"}, {"frequency_cm-1": 395, "symmetry": "B2u (∥ b)", "relative_intensity": 16, "raman_active": false, "kinetic_energy": "O 86%"}, {"frequency_cm-1": 403, "symmetry": "B1u (∥ c)", "relative_intensity": 6, "raman_active": false, "kinetic_energy": "O 70%, Nb 25%"}, {"frequency_cm-1": 403, "symmetry": "B3g", "relative_intensity": null, "raman_active": true, "kinetic_energy": "O 90%"}, {"frequency_cm-1": 414, "symmetry": "B3g", "relative_intensity": null, "raman_active": true, "kinetic_energy": "O 97%"}, {"frequency_cm-1": 415, "symmetry": "Ag", "relative_intensity": null, "raman_active": true, "kinetic_energy": "O 90%"}, {"frequency_cm-1": 420, "symmetry": "B1u (∥ c)", "relative_intensity": 2, "raman_active": false, "kinetic_energy": "O 88%"}, {"frequency_cm-1": 428, "symmetry": "B2u (∥ b)", "relative_intensity": 0, "raman_active": false, "kinetic_energy": "O 94%"}, {"frequency_cm-1": 430, "symmetry": "B3u (∥ a)", "relative_intensity": 71, "raman_active": false, "kinetic_energy": "O 94%", "motion": "stretches Nb–O"}, {"frequency_cm-1": 432, "symmetry": "B1g", "relative_intensity": null, "raman_active": true, "kinetic_energy": "O 96%", "motion": "stretches Nb–O"}, {"frequency_cm-1": 437, "symmetry": "B1u (∥ c)", "relative_intensity": 6, "raman_active": false, "kinetic_energy": "O 73%, Nb 23%"}, {"frequency_cm-1": 446, "symmetry": "B3g", "relative_intensity": null, "raman_active": true, "kinetic_energy": "O 54%, Nb 42%"}, {"frequency_cm-1": 456, "symmetry": "B1u (∥ c)", "relative_intensity": 5, "raman_active": false, "kinetic_energy": "O 74%, Se 16%"}, {"frequency_cm-1": 456, "symmetry": "Au", "relative_intensity": null, "raman_active": false, "kinetic_energy": "O 88%"}, {"frequency_cm-1": 457, "symmetry": "B2g", "relative_intensity": null, "raman_active": true, "kinetic_energy": "O 89%"}, {"frequency_cm-1": 460, "symmetry": "B1g", "relative_intensity": null, "raman_active": true, "kinetic_energy": "O 90%"}, {"frequency_cm-1": 464, "symmetry": "B3u (∥ a)", "relative_intensity": 0, "raman_active": false, "kinetic_energy": "O 90%"}, {"frequency_cm-1": 476, "symmetry": "B2u (∥ b)", "relative_intensity": 7, "raman_active": false, "kinetic_energy": "O 84%"}, {"frequency_cm-1": 482, "symmetry": "Ag", "relative_intensity": null, "raman_active": true, "kinetic_energy": "O 89%"}, {"frequency_cm-1": 484, "symmetry": "B3g", "relative_intensity": null, "raman_active": true, "kinetic_energy": "O 88%"}, {"frequency_cm-1": 505, "symmetry": "Ag", "relative_intensity": null, "raman_active": true, "kinetic_energy": "O 90%"}, {"frequency_cm-1": 506, "symmetry": "B2u (∥ b)", "relative_intensity": 0, "raman_active": false, "kinetic_energy": "O 89%"}, {"frequency_cm-1": 514, "symmetry": "B1u (∥ c)", "relative_intensity": 4, "raman_active": false, "kinetic_energy": "O 78%"}, {"frequency_cm-1": 516, "symmetry": "B2g", "relative_intensity": null, "raman_active": true, "kinetic_energy": "O 94%"}, {"frequency_cm-1": 521, "symmetry": "B1g", "relative_intensity": null, "raman_active": true, "kinetic_energy": "O 93%"}, {"frequency_cm-1": 527, "symmetry": "B3g", "relative_intensity": null, "raman_active": true, "kinetic_energy": "O 74%, Nb 16%"}, {"frequency_cm-1": 549, "symmetry": "Au", "relative_intensity": null, "raman_active": false, "kinetic_energy": "O 94%"}, {"frequency_cm-1": 551, "symmetry": "B3u (∥ a)", "relative_intensity": 2, "raman_active": false, "kinetic_energy": "O 94%"}, {"frequency_cm-1": 637, "symmetry": "Au", "relative_intensity": null, "raman_active": false, "kinetic_energy": "O 88%", "motion": "stretches Nb–O and Se–O"}, {"frequency_cm-1": 637, "symmetry": "B2g", "relative_intensity": null, "raman_active": true, "kinetic_energy": "O 88%", "motion": "stretches Nb–O and Se–O"}, {"frequency_cm-1": 645, "symmetry": "B3u (∥ a)", "relative_intensity": 20, "raman_active": false, "kinetic_energy": "O 82%, Se 17%", "motion": "stretches Se–O"}, {"frequency_cm-1": 645, "symmetry": "B1g", "relative_intensity": null, "raman_active": true, "kinetic_energy": "O 82%, Se 17%", "motion": "stretches Se–O"}, {"frequency_cm-1": 659, "symmetry": "B1u (∥ c)", "relative_intensity": 0, "raman_active": false, "kinetic_energy": "O 83%, Se 17%", "motion": "stretches Se–O"}, {"frequency_cm-1": 659, "symmetry": "B2u (∥ b)", "relative_intensity": 17, "raman_active": false, "kinetic_energy": "O 83%, Se 17%", "motion": "stretches Se–O"}, {"frequency_cm-1": 670, "symmetry": "B1u (∥ c)", "relative_intensity": 41, "raman_active": false, "kinetic_energy": "O 82%, Se 17%", "motion": "stretches Se–O"}, {"frequency_cm-1": 678, "symmetry": "B2u (∥ b)", "relative_intensity": 75, "raman_active": false, "kinetic_energy": "O 92%", "motion": "stretches Nb–O"}, {"frequency_cm-1": 678, "symmetry": "Ag", "relative_intensity": null, "raman_active": true, "kinetic_energy": "O 92%", "motion": "stretches Nb–O"}, {"frequency_cm-1": 681, "symmetry": "Ag", "relative_intensity": null, "raman_active": true, "kinetic_energy": "O 83%, Se 16%", "motion": "stretches Se–O"}, {"frequency_cm-1": 681, "symmetry": "B3g", "relative_intensity": null, "raman_active": true, "kinetic_energy": "O 83%, Se 17%", "motion": "stretches Se–O"}, {"frequency_cm-1": 704, "symmetry": "Au", "relative_intensity": null, "raman_active": false, "kinetic_energy": "O 85%", "motion": "stretches Se–O"}, {"frequency_cm-1": 704, "symmetry": "B3u (∥ a)", "relative_intensity": 20, "raman_active": false, "kinetic_energy": "O 85%", "motion": "stretches Se–O"}, {"frequency_cm-1": 721, "symmetry": "Au", "relative_intensity": null, "raman_active": false, "kinetic_energy": "O 85%", "motion": "stretches Nb–O"}, {"frequency_cm-1": 721, "symmetry": "B2g", "relative_intensity": null, "raman_active": true, "kinetic_energy": "O 85%", "motion": "stretches Nb–O"}, {"frequency_cm-1": 738, "symmetry": "B1g", "relative_intensity": null, "raman_active": true, "kinetic_energy": "O 86%", "motion": "stretches Se–O"}, {"frequency_cm-1": 738, "symmetry": "B2g", "relative_intensity": null, "raman_active": true, "kinetic_energy": "O 86%", "motion": "stretches Se–O"}, {"frequency_cm-1": 751, "symmetry": "B2u (∥ b)", "relative_intensity": 1, "raman_active": false, "kinetic_energy": "O 87%", "motion": "stretches Se–O"}, {"frequency_cm-1": 759, "symmetry": "B3g", "relative_intensity": null, "raman_active": true, "kinetic_energy": "O 86%", "motion": "stretches Se–O"}, {"frequency_cm-1": 765, "symmetry": "Ag", "relative_intensity": null, "raman_active": true, "kinetic_energy": "O 88%", "motion": "stretches Se–O"}, {"frequency_cm-1": 801, "symmetry": "B1u (∥ c)", "relative_intensity": 7, "raman_active": false, "kinetic_energy": "O 90%", "motion": "stretches Se–O"}, {"frequency_cm-1": 823, "symmetry": "B1u (∥ c)", "relative_intensity": 0, "raman_active": false, "kinetic_energy": "O 91%", "motion": "stretches Se–O"}, {"frequency_cm-1": 825, "symmetry": "B3g", "relative_intensity": null, "raman_active": true, "kinetic_energy": "O 91%", "motion": "stretches Se–O"}, {"frequency_cm-1": 829, "symmetry": "B2u (∥ b)", "relative_intensity": 2, "raman_active": false, "kinetic_energy": "O 92%", "motion": "stretches Se–O"}, {"frequency_cm-1": 832, "symmetry": "Ag", "relative_intensity": null, "raman_active": true, "kinetic_energy": "O 92%", "motion": "stretches Se–O"}, {"frequency_cm-1": 833, "symmetry": "B2u (∥ b)", "relative_intensity": 0, "raman_active": false, "kinetic_energy": "O 87%", "motion": "stretches Se–O"}, {"frequency_cm-1": 842, "symmetry": "B3g", "relative_intensity": null, "raman_active": true, "kinetic_energy": "O 88%", "motion": "stretches Se–O"}, {"frequency_cm-1": 842, "symmetry": "Ag", "relative_intensity": null, "raman_active": true, "kinetic_energy": "O 88%", "motion": "stretches Se–O"}, {"frequency_cm-1": 951, "symmetry": "Au", "relative_intensity": null, "raman_active": false, "kinetic_energy": "O 96%", "motion": "stretches Nb–O"}, {"frequency_cm-1": 951, "symmetry": "B2g", "relative_intensity": null, "raman_active": true, "kinetic_energy": "O 96%", "motion": "stretches Nb–O"}]}}, "ground_state": {"method": "r²SCAN", "program": "dft", "energy_above_hull_meV_per_atom": 0, "magnetic_order": "none"}, "notes_on_the_results": {"notes": ["The mode at 125i cm⁻¹ would give the strongest line if its frequency were real. No line or strength counts as a value, since the structure is unstable.", "The Born charges, as means over directions and each element's atoms, are 4.01 for Y, 7.42 for Nb, 3.00 for Se and −2.18 for O. A line's dipole needn't follow from the mean Born charges, since their principal values run from 5.20 to 9.90 for Nb, from 2.10 to 3.76 for Se and from −7.27 to −0.92 for O.", "An imaginary frequency means that in r²SCAN the crystal would distort along that vibration. Moving the atoms along the vibration at 125i cm⁻¹ would lower the space group to Aea2."]}, "run_times": {"this_property": ["r²SCAN DFPT Γ-point phonons, permittivity and Born charges with their ground state (48 atoms, 24 k-points, further k-points of its own for the field's response): 11 s on one H100 GPU."]}}